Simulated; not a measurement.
{"formula": "Zr5Si3", "space_group": "P6_3/mcm", "property": "relaxed structure and ground state", "method": {"name": "vdW-DF-cx", "program": "VASP 6.6.1", "in_general": "The crystal is relaxed with density functional theory in VASP, a plane-wave PAW code, using vdW-DF-cx, a nonlocal van der Waals functional, with spin. DFT starts from a learned potential's guess (PET-MAD or PET-OMat) where that lies near the starting structure, and from the starting structure too where the guess goes far. A few collinear magnetic orders are tried wherever a moment survives, and the relaxation keeps the starting symmetry unless such an order lowers it. All this is at 0 K, for perfectly ordered crystals, without zero-point energy, spin–orbit coupling or a Hubbard U. VASP gives the energies, forces and stresses, and our own optimiser moves the atoms and the cell, with the stress corrected for the finite cutoff."}, "structure": {"cell": {"a": 7.953, "c": 5.522}, "sites": [["Zr", "4d", "1/3", "2/3", 0], ["Zr", "6g", 0.2526, 0, 0.25], ["Si", "6g", 0.6101, 0, 0.25]], "relaxed_in": "vdW-DF-cx", "starting_structure": "a measured one from the Crystallography Open Database", "before_relaxation": {"space_group": "P6_3/mcm", "cell": {"a": 7.886, "c": 5.558}, "sites": [["Zr", "4d", "1/3", "2/3", 0], ["Zr", "6g", 0.25, 0, 0.25], ["Si", "6g", 0.61, 0, 0.25]]}}, "values": {"volume_Å3_per_atom": 18.91, "density_g_per_cm3": 5.93, "formation_energy_eV_per_atom": -0.871, "band_gap_eV": 0.0, "magnetic_order": "none"}, "measured": ["Measured at an unlisted temperature: a = 7.886 Å and c = 5.558 Å (Monatshefte für Chemie 84, 677, 1953; COD 1540890). The relaxed volume is 1.1% larger. In the measured cell, the relaxed fractional coordinates put every atom within 0.03 Å of its measured place."], "notes_on_the_results": {"notes": ["Relaxed Zr₅Si₃: space group P6_3/mcm, 16 atoms in the primitive cell, 18.91 Å³ per atom, 5.93 g/cm³", "Neighbours: Zr1 has 8 Zr (2 at 2.76 and 6 at 3.32 Å) and 6 Si at 2.82 Å. Zr2 has 5 Si (2 at 2.72, 1 at 2.84 and 2 at 2.97 Å) and 10 Zr (4 at 3.32, 4 at 3.41 and 2 at 3.48 Å). Si has 9 Zr at 2.72 to 2.97 Å. The shortest Si–Si distance is 3.27 Å.", "Formation energy: −0.871 eV per atom, from hcp Zr (space group P6_3/mmc) and Si (space group Fd-3m).", "Magnetism: no moments. No lower state came from starting with parallel spins.", "Band gap (vdW-DF-cx): none, so it is a metal. The density of states at the Fermi level, averaged over about 0.1 eV, is 0.42 per eV per atom."]}, "run_times": {"this_calculation": ["VASP, vdW-DF-cx single point, 4 runs (16 atoms): from 62 s (96 k-points, light settings) to 1.8 min (96 k-points, spin-polarised, light settings) on 32 vCPUs, summing to 5.8 min.", "The learned potential PET-OMat, finite-difference Hessian to precondition DFT's relaxation, 2 runs (16 atoms): 9 to 11 s each on 4 vCPUs (Intel Xeon).", "VASP, vdW-DF-cx relaxation, 2 runs (16 atoms): 4.0 min (175 k-points, 3 steps) and 5.0 min (96 k-points, 4 steps) on 32 vCPUs (AMD EPYC).", "VASP, vdW-DF-cx single point with band energies (16 atoms, 175 k-points, bands at 68 k-points): 4.4 min on 32 vCPUs (AMD EPYC).", "Together these used 10 vCPU-hours."]}}